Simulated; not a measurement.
{"material": "LaGa₂ on GaAs(001)", "family": "metallic compounds on III–V and II–VI semiconductors", "design": {"semiconductor": "GaAs", "face": "(001)", "contact": "LaGa2"}, "name": "LaGa₂ on GaAs(001)", "semiconductor": "GaAs", "semiconductor_face": "(001)", "contact": "LaGa2", "contact_structure": "relaxed from COD 8101139", "contact_space_group": "P6/mmm", "spin": "none, so any magnetic order is left out", "terminating_element": null, "segregated_element": null, "method": "Periodic cells of alternating semiconductor and contact, each with two interfaces and its own orientation of the contact, which takes the strain. The learned potential PET-MAD chose each cell's endings and arrangement. Our DFT code then relaxed all but the semiconductor's middle in r²SCAN (PAW, 480 eV). A barrier joins r²SCAN's Fermi level to the bulk's HSE06 band edges through the electrostatic potential in that middle, with spin–orbit coupling in the valence edge. It and the interface energy are means of the cell's two interfaces. The interface energy is against the bulk semiconductor and the strained contact, whose strain energy is the learned potential's, at the chemical potentials given, which are in the middle of any range that is left free, and against the pure element for any added atoms. That with no reservoir has each cell at the potentials that favour it least, of those that the two crystals allow. A relaxation has settled once its forces are under 0.12 eV/Å and the next step promises under 0.03 eV, or once they are under 0.35 eV/Å and two steps have gained under 0.03 eV.", "check_against_measurements": {"summary": "This method failed its comparison with measurements on such contacts. Against 47 published barriers of cleanly laid contacts on III–V crystals, nearly all pure metals and two on an antimony-covered face, it was 0.30 eV off (root mean square), and 0.19 eV too low on average. The difference between two contacts on one crystal was 0.22 eV off, which is worse than the 0.17 eV of predicting none, though the difference between two semiconductors under one metal did beat that. These compounds, the ordered alloys and interface energies are unchecked. So these values are this method's, and aren't known to be a real contact's.", "properties": {}}, "notes": ["arsenic's chemical potential is against its layers as r²SCAN relaxed them, which lie much further apart than in grey arsenic", "every interface is clean and at 0 K; the search lets the outer 3 to 4 Å of each crystal mix, which for a reactive metal can take up most or all of the contact, as that may be only 11 Å thick", "the search is short and can miss the lowest arrangement, and the barriers have no image lowering or band bending", "the k-mesh is shifted to leave out the zone's centre, so states at a band's very edge aren't sampled; a negative barrier means that the Fermi level lies in the band, and its size is rough", "VASP supplied the band edges' small steps from the k-mesh to the true extrema, and the spin–orbit shift"], "caution": "Some of these results are doubtful; see the notes after them.", "electron_barrier_eV": 0.36, "hole_barrier_eV": 0.87, "hse06_band_gap_eV": 1.23, "interface_energy_J_per_m2": 0.23, "interface_energy_with_no_reservoir_J_per_m2": 0.94, "values_are": "means over the cells", "cells_without_a_result": 0, "barrier_standard_error_eV": 0.15, "barrier_standard_error_is": "from the difference between a cell's two interfaces", "chemical_potentials_against_the_elements_eV": {"Ga": -0.45, "As": -0.45, "La": -1.56}, "cells": [{"contact_face": "(10-10)", "contact_strains_percent": [4.3, -0.1], "area_angstrom2": 80.4, "formula": "As43Ga64La19", "electron_barrier_eV": 0.26, "hole_barrier_eV": 0.96, "interface_energy_J_per_m2": 0.12, "rough_electron_barriers_at_the_semiconductors_upper_and_lower_faces_from_the_field_in_its_middle_eV": [0.47, 0.06], "k_mesh": [4, 4, 1], "largest_force_eV_per_angstrom": 0.066, "relaxation_settled": true, "thickest_mixed_layer_angstrom": 2.6, "contact_atoms": 43, "contact_atoms_over_3.6_angstrom_from_the_semiconductors": 24, "structure_from_the_learned_potential": {"lattice_angstrom": [[4.01, 8.019, 0.0], [-8.019, 4.01, 0.0], [0.752, -3.52, 37.53]], "species": ["Ga", "Ga", "Ga", "Ga", "Ga", "Ga", "Ga", "Ga", "La", "La", "La", "La", "As", "As", "As", "As", "Ga", "Ga", "Ga", "Ga", "La", "Ga", "La", "As", "As", "As", "As", "As", "Ga", "Ga", "Ga", "Ga", "Ga", "As", "As", "As", "As", "As", "Ga", "Ga", "Ga", "Ga", "Ga", "As", "As", "As", "As", "As", "Ga", "Ga", "Ga", "Ga", "Ga", "As", "As", "As", "As", "As", "Ga", "Ga", "Ga", "Ga", "Ga", "As", "As", "As", "As", "As", "Ga", "Ga", "Ga", "Ga", "Ga", "As", "As", "As", "As", "As", "Ga", "Ga", "Ga", "Ga", "Ga", "As", "As", "As", "As", "As", "La", "Ga", "Ga", "Ga", "Ga", "Ga", "As", "As", "As", "As", "La", "La", "La", "La", "Ga", "Ga", "Ga", "Ga", "Ga", "Ga", "Ga", "Ga", "La", "La", "La", "La", "Ga", "Ga", "Ga", "Ga", "Ga", "Ga", "Ga", "Ga", "La", "La", "La", "La"], "cartesian_positions_angstrom": [[-3.808, 11.529, -15.916], [-5.763, 7.477, -15.911], [0.235, 9.498, -15.9], [-1.779, 5.487, -15.866], [2.744, 5.727, -14.875], [0.756, 1.738, -14.847], [-1.226, 7.728, -14.789], [-3.214, 3.693, -14.783], [2.028, 8.512, -13.428], [-2.06, 10.604, -13.356], [-3.998, 6.586, -13.289], [0.11, 4.565, -13.327], [-5.011, 9.468, -12.43], [-6.87, 5.531, -12.423], [-0.827, 7.832, -12.371], [-2.857, 3.337, -12.357], [-1.273, 4.594, -10.65], [-2.296, 6.768, -10.512], [-4.956, 6.152, -10.246], [-2.88, 10.271, -10.247], [0.034, 9.98, -9.954], [2.744, 5.996, -9.886], [-0.051, 1.876, -9.751], [-5.875, 4.119, -8.62], [-6.028, 7.999, -8.676], [1.932, 7.935, -8.64], [-2.1, 8.243, -8.58], [-2.033, 3.81, -8.441], [-0.053, 7.977, -7.136], [-4.081, 8.01, -7.141], [0.002, 4.022, -7.089], [3.992, 7.973, -7.113], [-4.022, 4.045, -6.999], [-4.014, 1.972, -5.684], [-4.007, 6.06, -5.66], [-4.014, 9.999, -5.7], [0.014, 1.989, -5.7], [-0.006, 6.012, -5.686], [2.005, 6.015, -4.253], [-2.005, 2.005, -4.253], [-2.005, 6.015, -4.253], [-2.005, 10.024, -4.253], [-6.015, 6.015, -4.253], [2.005, 8.019, -2.835], [-2.005, 4.01, -2.835], [-2.005, 8.019, -2.835], [-6.015, 4.01, -2.835], [2.005, 4.01, -2.835], [-4.01, 8.019, -1.418], [4.01, 8.019, -1.418], [0.0, 4.01, -1.418], [0.0, 8.019, -1.418], [-4.01, 4.01, -1.418], [-4.01, 10.024, 0.0], [0.0, 2.005, 0.0], [0.0, 6.015, 0.0], [-4.01, 2.005, 0.0], [-4.01, 6.015, 0.0], [-2.005, 6.015, 1.418], [-2.005, 10.024, 1.418], [-6.015, 6.015, 1.418], [2.005, 6.015, 1.418], [-2.005, 2.005, 1.418], [-2.005, 8.019, 2.835], [-6.015, 4.01, 2.835], [2.005, 4.01, 2.835], [2.005, 8.019, 2.835], [-2.005, 4.01, 2.835], [0.0, 4.01, 4.253], [0.0, 8.019, 4.253], [-4.01, 4.01, 4.253], [-4.01, 8.019, 4.253], [0.0, 0.0, 4.253], [0.005, 5.993, 5.692], [-3.988, 2.018, 5.675], [-4.02, 6.018, 5.734], [-4.023, 10.0, 5.678], [-0.016, 2.029, 5.662], [-1.994, 10.026, 7.047], [-6.095, 5.989, 7.091], [-1.967, 6.044, 7.116], [-1.987, 2.007, 7.091], [2.0, 5.965, 7.104], [2.0, 7.998, 8.448], [-6.0, 3.978, 8.495], [-1.975, 8.076, 8.62], [-1.904, 3.948, 8.709], [-5.996, 8.045, 8.72], [-4.057, 5.872, 9.658], [-4.025, 11.764, 9.838], [0.116, 8.249, 9.974], [-3.947, 9.16, 9.999], [0.056, 4.085, 10.29], [-3.222, 2.69, 10.611], [0.699, 6.149, 11.74], [-0.91, 2.094, 11.779], [-5.085, 4.023, 11.968], [-3.221, 7.833, 12.012], [-4.181, 11.053, 12.84], [-0.363, 9.017, 13.016], [-6.202, 7.072, 13.048], [-2.213, 5.08, 13.122], [-1.468, 2.195, 14.275], [0.521, 6.188, 14.296], [-5.433, 4.204, 14.388], [-3.523, 8.219, 14.421], [2.001, 7.979, 15.362], [-0.05, 3.971, 15.431], [-2.071, 10.024, 15.48], [-4.072, 6.005, 15.513], [-7.286, 5.104, 16.717], [-3.267, 3.094, 16.72], [-5.314, 9.12, 16.734], [-1.283, 7.111, 16.724], [-0.322, 4.123, 17.912], [-4.329, 6.12, 17.952], [1.683, 8.135, 17.872], [-2.33, 10.133, 17.929], [-1.326, 2.111, 19.171], [-5.328, 4.11, 19.163], [0.676, 6.138, 19.155], [-3.324, 8.127, 19.16], [-4.302, 11.129, 20.334], [-0.275, 9.106, 20.346], [-6.32, 7.122, 20.332], [-2.288, 5.113, 20.347]]}, "structure_relaxed_in_r2scan": {"lattice_angstrom": [[4.01, 8.019, 0.0], [-8.019, 4.01, 0.0], [0.447, -3.557, 37.598]], "species": ["Ga", "Ga", "Ga", "Ga", "Ga", "Ga", "Ga", "Ga", "La", "La", "La", "La", "As", "As", "As", "As", "Ga", "Ga", "Ga", "Ga", "La", "Ga", "La", "As", "As", "As", "As", "As", "Ga", "Ga", "Ga", "Ga", "Ga", "As", "As", "As", "As", "As", "Ga", "Ga", "Ga", "Ga", "Ga", "As", "As", "As", "As", "As", "Ga", "Ga", "Ga", "Ga", "Ga", "As", "As", "As", "As", "As", "Ga", "Ga", "Ga", "Ga", "Ga", "As", "As", "As", "As", "As", "Ga", "Ga", "Ga", "Ga", "Ga", "As", "As", "As", "As", "As", "Ga", "Ga", "Ga", "Ga", "Ga", "As", "As", "As", "As", "As", "La", "Ga", "Ga", "Ga", "Ga", "Ga", "As", "As", "As", "As", "La", "La", "La", "La", "Ga", "Ga", "Ga", "Ga", "Ga", "Ga", "Ga", "Ga", "La", "La", "La", "La", "Ga", "Ga", "Ga", "Ga", "Ga", "Ga", "Ga", "Ga", "La", "La", "La", "La"], "cartesian_positions_angstrom": [[-3.808, 11.597, -15.904], [-5.787, 7.562, -15.906], [0.255, 9.567, -15.863], [-1.719, 5.537, -15.846], [2.875, 5.725, -14.841], [0.886, 1.741, -14.805], [-1.168, 7.776, -14.748], [-3.13, 3.746, -14.73], [2.084, 8.562, -13.409], [-1.991, 10.663, -13.337], [-3.923, 6.669, -13.313], [0.151, 4.616, -13.312], [-4.924, 9.61, -12.39], [-6.806, 5.652, -12.366], [-0.807, 7.883, -12.298], [-2.798, 3.394, -12.284], [-1.196, 4.644, -10.568], [-2.247, 6.776, -10.456], [-4.938, 6.111, -10.247], [-2.913, 10.258, -10.286], [0.026, 9.978, -9.969], [2.733, 5.968, -9.787], [-0.091, 1.916, -9.78], [-5.889, 4.134, -8.616], [-6.022, 7.954, -8.64], [1.95, 7.959, -8.606], [-2.1, 8.304, -8.549], [-2.039, 3.778, -8.408], [-0.047, 7.996, -7.127], [-4.071, 8.0, -7.125], [0.004, 4.013, -7.076], [4.02, 7.98, -7.107], [-4.038, 4.055, -7.009], [-4.019, 1.988, -5.672], [-4.0, 6.052, -5.645], [-4.016, 10.003, -5.691], [0.012, 1.986, -5.676], [-0.006, 6.017, -5.686], [2.005, 6.015, -4.253], [-2.005, 2.005, -4.253], [-2.005, 6.015, -4.253], [-2.005, 10.024, -4.253], [-6.015, 6.015, -4.253], [2.005, 8.019, -2.835], [-2.005, 4.01, -2.835], [-2.005, 8.019, -2.835], [-6.015, 4.01, -2.835], [2.005, 4.01, -2.835], [-4.01, 8.019, -1.418], [4.01, 8.019, -1.418], [0.0, 4.01, -1.418], [0.0, 8.019, -1.418], [-4.01, 4.01, -1.418], [-4.01, 10.024, 0.0], [0.0, 2.005, 0.0], [0.0, 6.015, 0.0], [-4.01, 2.005, 0.0], [-4.01, 6.015, 0.0], [-2.005, 6.015, 1.418], [-2.005, 10.024, 1.418], [-6.015, 6.015, 1.418], [2.005, 6.015, 1.418], [-2.005, 2.005, 1.418], [-2.005, 8.019, 2.835], [-6.015, 4.01, 2.835], [2.005, 4.01, 2.835], [2.005, 8.019, 2.835], [-2.005, 4.01, 2.835], [0.0, 4.01, 4.253], [0.0, 8.019, 4.253], [-4.01, 4.01, 4.253], [-4.01, 8.019, 4.253], [0.0, 0.0, 4.253], [-0.021, 5.996, 5.665], [-3.966, 2.015, 5.673], [-4.008, 6.001, 5.692], [-3.988, 10.021, 5.638], [-0.057, 2.029, 5.662], [-1.973, 10.015, 7.045], [-6.089, 5.986, 7.03], [-1.981, 5.984, 7.149], [-2.004, 2.034, 7.184], [2.012, 6.052, 7.018], [2.032, 7.994, 8.475], [-6.005, 3.969, 8.459], [-2.001, 8.032, 8.582], [-1.891, 3.946, 8.842], [-5.936, 8.114, 8.475], [-4.213, 5.926, 9.714], [-3.984, 11.796, 9.956], [0.082, 8.146, 9.958], [-3.939, 9.219, 9.869], [0.314, 3.834, 10.266], [-3.432, 2.643, 10.578], [0.563, 6.2, 11.767], [-1.444, 2.053, 12.112], [-5.289, 4.029, 11.974], [-3.461, 7.824, 11.99], [-4.505, 11.146, 12.922], [-0.529, 9.073, 13.052], [-6.536, 7.056, 13.043], [-2.419, 5.05, 13.104], [-1.676, 2.144, 14.509], [0.327, 6.207, 14.325], [-5.609, 4.17, 14.411], [-3.764, 8.215, 14.415], [1.632, 8.022, 15.548], [-0.407, 4.063, 15.543], [-2.355, 10.036, 15.527], [-4.299, 6.005, 15.562], [-7.502, 5.105, 16.784], [-3.517, 3.106, 16.842], [-5.526, 9.118, 16.799], [-1.496, 7.104, 16.784], [-0.483, 4.105, 18.02], [-4.544, 6.13, 18.015], [1.511, 8.099, 18.023], [-2.557, 10.139, 17.991], [-1.559, 2.121, 19.269], [-5.537, 4.109, 19.233], [0.464, 6.127, 19.259], [-3.504, 8.117, 19.225], [-4.512, 11.114, 20.452], [-0.489, 9.116, 20.429], [-6.515, 7.134, 20.432], [-2.504, 5.105, 20.429]]}}, {"contact_face": "(10-11)", "contact_strains_percent": [3.1, -6.7], "area_angstrom2": 96.5, "formula": "As52Ga79La22", "electron_barrier_eV": 0.45, "hole_barrier_eV": 0.77, "interface_energy_J_per_m2": 0.35, "rough_electron_barriers_at_the_semiconductors_upper_and_lower_faces_from_the_field_in_its_middle_eV": [0.68, 0.23], "k_mesh": [4, 2, 1], "largest_force_eV_per_angstrom": 0.118, "relaxation_settled": true, "thickest_mixed_layer_angstrom": 2.4, "contact_atoms": 53, "contact_atoms_over_3.6_angstrom_from_the_semiconductors": 30, "structure_from_the_learned_potential": {"lattice_angstrom": [[8.019, 0.0, 0.0], [0.0, 12.029, 0.0], [-1.996, -1.17, 37.245]], "species": ["Ga", "Ga", "Ga", "Ga", "La", "La", "La", "La", "Ga", "Ga", "Ga", "Ga", "Ga", "Ga", "Ga", "La", "La", "La", "La", "As", "As", "As", "As", "As", "As", "Ga", "Ga", "Ga", "Ga", "Ga", "Ga", "As", "As", "As", "As", "As", "As", "Ga", "Ga", "Ga", "Ga", "Ga", "Ga", "As", "As", "As", "As", "As", "As", "Ga", "Ga", "Ga", "Ga", "Ga", "Ga", "As", "As", "As", "As", "As", "As", "Ga", "Ga", "Ga", "Ga", "Ga", "Ga", "As", "As", "As", "As", "As", "As", "Ga", "Ga", "Ga", "Ga", "Ga", "Ga", "As", "As", "As", "As", "As", "As", "Ga", "Ga", "Ga", "Ga", "Ga", "Ga", "As", "As", "As", "As", "As", "As", "Ga", "Ga", "Ga", "Ga", "Ga", "Ga", "As", "As", "As", "As", "As", "As", "Ga", "Ga", "Ga", "Ga", "Ga", "Ga", "La", "La", "Ga", "Ga", "La", "La", "As", "As", "As", "As", "La", "La", "Ga", "Ga", "Ga", "Ga", "Ga", "Ga", "La", "La", "La", "La", "Ga", "Ga", "Ga", "Ga", "Ga", "Ga", "Ga", "Ga", "La", "La", "La", "La", "Ga", "Ga", "Ga", "Ga"], "cartesian_positions_angstrom": [[2.005, 5.115, -15.763], [7.926, 11.039, -15.822], [4.084, 11.02, -15.8], [6.006, 5.041, -15.677], [4.026, 2.594, -15.48], [8.007, 2.592, -15.474], [6.016, 8.567, -15.414], [2.005, 8.592, -15.4], [1.999, 11.989, -15.113], [8.013, 6.143, -14.943], [4.009, 6.155, -14.927], [6.001, 0.228, -14.922], [2.011, 1.607, -13.365], [0.003, 7.648, -12.87], [4.012, 7.643, -12.813], [7.996, 11.268, -12.666], [2.007, 4.612, -12.597], [4.043, 11.274, -12.645], [6.013, 4.436, -12.5], [6.01, 9.072, -12.279], [2.018, 9.106, -12.271], [0.072, 2.222, -11.788], [3.945, 2.207, -11.773], [8.005, 6.082, -10.992], [4.025, 6.055, -10.961], [6.031, 1.99, -10.202], [1.997, 2.096, -10.127], [1.291, 9.836, -9.944], [6.731, 9.806, -9.944], [1.993, 6.087, -9.583], [6.025, 6.077, -9.557], [2.002, 12.001, -8.804], [6.015, 11.958, -8.801], [6.021, 3.888, -8.514], [2.005, 3.938, -8.469], [1.974, 8.117, -8.338], [6.052, 8.109, -8.326], [0.004, 0.018, -7.253], [4.005, 12.018, -7.263], [4.023, 3.967, -7.067], [8.012, 3.944, -7.062], [4.008, 8.104, -6.996], [0.007, 8.019, -6.916], [4.011, 1.948, -5.717], [4.012, 6.016, -5.691], [4.008, 10.112, -5.676], [8.019, 1.941, -5.699], [8.019, 5.958, -5.644], [8.022, 10.098, -5.682], [6.015, 10.024, -4.253], [6.015, 2.005, -4.253], [6.015, 6.015, -4.253], [2.005, 10.024, -4.253], [2.005, 2.005, -4.253], [2.005, 6.015, -4.253], [6.015, 0.0, -2.835], [6.015, 4.01, -2.835], [6.015, 8.019, -2.835], [2.005, 12.029, -2.835], [2.005, 4.01, -2.835], [2.005, 8.019, -2.835], [0.0, 8.019, -1.418], [0.0, 0.0, -1.418], [0.0, 4.01, -1.418], [4.01, 8.019, -1.418], [4.01, 0.0, -1.418], [4.01, 4.01, -1.418], [0.0, 10.024, 0.0], [0.0, 2.005, 0.0], [0.0, 6.015, 0.0], [4.01, 10.024, 0.0], [4.01, 2.005, 0.0], [4.01, 6.015, 0.0], [2.005, 6.015, 1.418], [2.005, 10.024, 1.418], [2.005, 2.005, 1.418], [6.015, 6.015, 1.418], [6.015, 10.024, 1.418], [6.015, 2.005, 1.418], [2.005, 8.019, 2.835], [2.005, 12.029, 2.835], [2.005, 4.01, 2.835], [6.015, 8.019, 2.835], [6.015, 12.029, 2.835], [6.015, 4.01, 2.835], [4.01, 4.01, 4.253], [4.01, 8.019, 4.253], [4.01, 0.0, 4.253], [8.019, 4.01, 4.253], [8.019, 8.019, 4.253], [8.019, 0.0, 4.253], [4.009, 6.017, 5.586], [4.009, 10.043, 5.712], [4.009, 1.979, 5.748], [8.019, 6.017, 5.586], [8.018, 10.043, 5.712], [8.019, 1.979, 5.748], [2.003, 6.124, 6.934], [6.013, 6.124, 6.934], [2.003, 10.012, 7.154], [6.013, 10.012, 7.154], [2.004, 1.96, 7.205], [6.014, 1.96, 7.205], [6.011, 4.191, 8.413], [2.001, 4.191, 8.413], [6.012, 7.957, 8.481], [2.002, 7.957, 8.481], [2.003, 11.912, 8.803], [6.012, 11.912, 8.803], [-0.003, 7.41, 9.801], [4.006, 7.409, 9.801], [8.013, 4.794, 9.912], [4.003, 4.794, 9.912], [4.006, 11.712, 10.427], [8.016, 11.711, 10.427], [2.0, 2.434, 10.734], [6.009, 2.434, 10.734], [4.005, 9.224, 11.527], [8.015, 9.224, 11.527], [-0.0, 6.15, 12.845], [4.009, 6.148, 12.845], [2.002, 8.591, 13.002], [6.012, 8.591, 13.001], [4.01, 2.22, 13.144], [0.0, 2.217, 13.143], [2.006, 11.648, 13.303], [6.015, 11.648, 13.303], [6.018, 3.762, 13.583], [2.005, 3.762, 13.584], [4.01, 11.027, 15.692], [-0.0, 11.027, 15.69], [2.006, 4.957, 15.731], [6.019, 4.959, 15.73], [2.011, 8.556, 16.047], [6.021, 8.555, 16.046], [4.018, 2.517, 16.144], [0.008, 2.518, 16.143], [0.003, 6.153, 16.343], [4.012, 6.15, 16.331], [6.015, 12.1, 16.527], [2.005, 12.101, 16.524], [6.015, 1.448, 18.613], [2.009, 1.448, 18.609], [0.003, 7.451, 18.52], [4.011, 7.44, 18.503], [2.019, 5.029, 18.963], [6.022, 5.027, 18.962], [4.019, 11.002, 18.974], [0.013, 11.006, 18.973], [0.003, 2.562, 19.41], [4.011, 2.586, 19.399], [2.014, 8.521, 19.34], [6.008, 8.519, 19.334]]}, "structure_relaxed_in_r2scan": {"lattice_angstrom": [[8.019, 0.0, 0.0], [0.0, 12.029, 0.0], [-2.007, -1.116, 37.42]], "species": ["Ga", "Ga", "Ga", "Ga", "La", "La", "La", "La", "Ga", "Ga", "Ga", "Ga", "Ga", "Ga", "Ga", "La", "La", "La", "La", "As", "As", "As", "As", "As", "As", "Ga", "Ga", "Ga", "Ga", "Ga", "Ga", "As", "As", "As", "As", "As", "As", "Ga", "Ga", "Ga", "Ga", "Ga", "Ga", "As", "As", "As", "As", "As", "As", "Ga", "Ga", "Ga", "Ga", "Ga", "Ga", "As", "As", "As", "As", "As", "As", "Ga", "Ga", "Ga", "Ga", "Ga", "Ga", "As", "As", "As", "As", "As", "As", "Ga", "Ga", "Ga", "Ga", "Ga", "Ga", "As", "As", "As", "As", "As", "As", "Ga", "Ga", "Ga", "Ga", "Ga", "Ga", "As", "As", "As", "As", "As", "As", "Ga", "Ga", "Ga", "Ga", "Ga", "Ga", "As", "As", "As", "As", "As", "As", "Ga", "Ga", "Ga", "Ga", "Ga", "Ga", "La", "La", "Ga", "Ga", "La", "La", "As", "As", "As", "As", "La", "La", "Ga", "Ga", "Ga", "Ga", "Ga", "Ga", "La", "La", "La", "La", "Ga", "Ga", "Ga", "Ga", "Ga", "Ga", "Ga", "Ga", "La", "La", "La", "La", "Ga", "Ga", "Ga", "Ga"], "cartesian_positions_angstrom": [[2.011, 5.308, -16.029], [7.949, 11.033, -15.957], [4.088, 11.035, -15.945], [6.018, 5.148, -15.904], [4.037, 2.579, -15.523], [8.005, 2.587, -15.521], [6.015, 8.538, -15.467], [2.013, 8.582, -15.467], [2.01, 12.0, -15.226], [8.025, 5.945, -14.843], [4.014, 5.931, -14.83], [6.016, 0.198, -15.052], [2.014, 1.611, -13.482], [0.014, 7.663, -12.912], [4.007, 7.635, -12.867], [7.974, 11.256, -12.797], [2.008, 4.578, -12.647], [4.065, 11.26, -12.752], [6.015, 4.388, -12.609], [6.012, 9.064, -12.248], [2.022, 9.138, -12.25], [0.067, 2.144, -11.837], [3.944, 2.143, -11.822], [8.007, 6.059, -11.028], [4.026, 6.03, -11.0], [6.027, 2.084, -10.173], [1.995, 2.069, -10.176], [1.274, 9.849, -9.931], [6.741, 9.85, -9.916], [1.995, 6.071, -9.607], [6.027, 6.084, -9.593], [1.996, 12.006, -8.782], [6.018, 12.012, -8.778], [6.018, 3.944, -8.444], [2.004, 3.925, -8.475], [1.972, 8.104, -8.355], [6.044, 8.113, -8.341], [0.001, 0.035, -7.251], [4.005, 12.023, -7.275], [4.008, 3.971, -7.049], [8.024, 3.955, -7.051], [4.004, 8.104, -7.006], [0.002, 8.017, -6.927], [4.009, 1.944, -5.705], [4.006, 6.024, -5.682], [4.008, 10.114, -5.674], [8.02, 1.951, -5.683], [8.023, 5.967, -5.636], [8.02, 10.101, -5.681], [6.015, 10.024, -4.253], [6.015, 2.005, -4.253], [6.015, 6.015, -4.253], [2.005, 10.024, -4.253], [2.005, 2.005, -4.253], [2.005, 6.015, -4.253], [6.015, 0.0, -2.835], [6.015, 4.01, -2.835], [6.015, 8.019, -2.835], [2.005, 12.029, -2.835], [2.005, 4.01, -2.835], [2.005, 8.019, -2.835], [0.0, 8.019, -1.418], [0.0, 0.0, -1.418], [0.0, 4.01, -1.418], [4.01, 8.019, -1.418], [4.01, 0.0, -1.418], [4.01, 4.01, -1.418], [0.0, 10.024, 0.0], [0.0, 2.005, 0.0], [0.0, 6.015, 0.0], [4.01, 10.024, 0.0], [4.01, 2.005, 0.0], [4.01, 6.015, 0.0], [2.005, 6.015, 1.418], [2.005, 10.024, 1.418], [2.005, 2.005, 1.418], [6.015, 6.015, 1.418], [6.015, 10.024, 1.418], [6.015, 2.005, 1.418], [2.005, 8.019, 2.835], [2.005, 12.029, 2.835], [2.005, 4.01, 2.835], [6.015, 8.019, 2.835], [6.015, 12.029, 2.835], [6.015, 4.01, 2.835], [4.01, 4.01, 4.253], [4.01, 8.019, 4.253], [4.01, 0.0, 4.253], [8.019, 4.01, 4.253], [8.019, 8.019, 4.253], [8.019, 0.0, 4.253], [4.01, 6.013, 5.585], [4.01, 10.038, 5.694], [4.01, 1.981, 5.741], [8.02, 6.013, 5.585], [8.02, 10.038, 5.694], [8.02, 1.981, 5.741], [2.005, 6.118, 6.942], [6.015, 6.118, 6.942], [2.005, 10.021, 7.139], [6.015, 10.021, 7.139], [2.005, 1.966, 7.209], [6.015, 1.966, 7.209], [6.016, 4.181, 8.419], [2.004, 4.181, 8.419], [6.016, 7.972, 8.464], [2.004, 7.972, 8.464], [2.005, 11.918, 8.771], [6.016, 11.918, 8.771], [0.0, 7.396, 9.789], [4.01, 7.398, 9.785], [8.02, 4.771, 9.94], [4.01, 4.772, 9.933], [4.011, 11.708, 10.401], [8.02, 11.706, 10.401], [2.005, 2.449, 10.79], [6.015, 2.449, 10.791], [4.01, 9.246, 11.461], [8.02, 9.245, 11.465], [0.002, 6.17, 12.894], [4.012, 6.166, 12.875], [2.008, 8.676, 13.004], [6.014, 8.677, 13.003], [4.012, 2.304, 13.21], [0.002, 2.304, 13.216], [2.007, 11.688, 13.334], [6.019, 11.689, 13.335], [6.018, 3.848, 13.593], [2.006, 3.848, 13.593], [4.012, 11.124, 15.713], [0.003, 11.12, 15.704], [2.003, 5.053, 15.756], [6.022, 5.053, 15.757], [2.007, 8.662, 16.075], [6.02, 8.661, 16.072], [4.012, 2.604, 16.2], [0.003, 2.606, 16.207], [0.003, 6.141, 16.504], [4.012, 6.121, 16.508], [6.019, 12.088, 16.664], [2.006, 12.088, 16.666], [6.019, 1.577, 18.63], [2.007, 1.582, 18.63], [0.004, 7.644, 18.488], [4.013, 7.658, 18.472], [2.019, 5.09, 19.036], [6.006, 5.09, 19.036], [4.012, 11.061, 19.052], [0.003, 11.039, 19.025], [0.002, 2.549, 19.551], [4.014, 2.593, 19.489], [2.011, 8.422, 19.518], [6.016, 8.423, 19.513]]}}], "notes_on_the_results": {"notes": ["at electron barriers under 0.23 eV the Fermi level is inside r²SCAN's own conduction band, whose electrons may hold the barrier up", "in all of its cells the two crystals have mixed, so the interface isn't abrupt: the barrier there is that of the mixed layer found, and not of the contact's own crystal and face, and the interface energy includes the heat of that reaction, as far as this thin cell and short search let it go", "the search could add or remove atoms at the chemical potentials given, as if from a reservoir, and the interface energy includes what that gained; had the two crystals been their only source, with pure elements left over, the same cells would give 0.94 J/m², or less if those elements reacted in turn", "the calculated gap is 0.2 to 0.4 eV narrower than the measured one"]}, "run_times": ["structure search with the learned potential PET-MAD, 2 runs (126 to 153 atoms): 586 to 754 s each on 16 vCPUs (AMD EPYC).", "r²SCAN relaxation in our DFT code, 2 runs (126 to 153 atoms): 348 to 388 s each on 16 vCPUs (AMD EPYC).", "r²SCAN single point in our DFT code (126 atoms): 258 s on 60 vCPUs (AMD EPYC).", "r²SCAN single point in our DFT code (153 atoms): 78 s on 60 vCPUs (AMD EPYC)."]}